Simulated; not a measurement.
{"formula": "Al2O3", "space_group": "R-3c", "property": "point defect", "of": {"defect": "interstitial Na"}, "method": {"name": "HSE06 supercell at one k-point, with the atoms relaxed from where r²SCAN left them after a search in PBEsol, and corrected for its size, with r²SCAN's changes of energy in a larger supercell of 190 atoms", "program": "VASP 6.6.1, with our DFT code for the band gap and the permittivities, and pydefect 0.10.1 for the correction", "known_error": "This sort of defect wasn't checked systematically, but donors' levels deeper than 0.1 eV were 0.3 eV from measured ones on average, and anion vacancies' 0.5 eV; those tests had no larger supercell and no relaxation in the hybrid. This method failed a later check on impurities of many sorts, though it would have passed without the cases in Ge. It missed 11 of 52 measured levels, and we allowed at most a fifth. With each missed one put at a band edge, it was off by 17% of the gap on average, and a guess of mid-gap by 24%. That leaves out 54 more, which it hadn't settled or hadn't been run for. Of the 33 in hosts other than Ge it missed 2, and was off by 9%, against that guess's 24%."}, "notes": ["Charges from +1 to −1 were calculated, in a supercell of 80 atoms whose images lie 9.5 Å apart. There, at one mean-value k-point, away from Γ, VASP relaxed six defect structures with PBEsol, and then, with r²SCAN, the best at each charge that the defect held. A relaxation stops, often at its first step in the second functional, once it is predicted to gain under 4 meV more in the first or 8 meV in the second, and that gain is counted. One that runs out of steps may have up to 50 meV left. The size correction (after Kumagai and Oba) uses a static permittivity of 9.3 to 11.3 by axis.", "Only its likeliest places were calculated, so a lower one may have been missed. Only the nearest neighbours are listed, so longer bonds may be left out.", "The remaining notes are on the crystal's structure and ground state.", "The gap in r²SCAN is typically 20 to 30% too narrow, by our tests."], "caution": "Some of these results are doubtful; see the notes after them.", "structure": {"cell": {"a": 4.759, "c": 12.995}, "sites": [["Al", "12c", 0, 0, 0.1481], ["O", "18e", 0.3064, 0, 0.25]], "relaxed_in": "r²SCAN", "starting_structure": "a measured one from the Crystallography Open Database"}, "values": {"host_band_gap_eV": 8.09, "stable_charges": [1, 0], "further_charges_may_be_stable": true, "transition_levels": [{"charges": "+1/0", "above_valence_band_eV": null, "below_conduction_band_eV": null}]}, "ground_state": {"method": "r²SCAN", "program": "our DFT code", "energy_above_hull_meV_per_atom": 0, "magnetic_order": "none"}, "notes_on_the_results": {"notes": ["VASP then relaxed the perfect cell and two of the defect's structures in HSE06, on the same lattice. The perfect cell's atoms hardly moved. The valence-band top is the perfect cell's highest level, moved by r²SCAN's step from its k-point to the true top, and the gap of 8.1 eV is HSE06's by our DFT code.", "With r²SCAN, VASP also relaxed the states that are stable or nearly so in a larger supercell, of 190 atoms whose images lie 12.7 Å apart, and corrected them likewise. That changed their energies by +0.01 eV at +1 and −0.10 eV at 0. HSE06 wasn't run in that cell, and its energies at those charges are given the same changes. A still larger cell might move a level by up to as much again, either way.", "As the Fermi level rises through the gap, the defect's charge goes from +1 to 0. (+1/0) isn't settled: at a charge of 0, the study in r²SCAN, with self-interaction taken out, traps its electron, and the hybrid binds it less than that study does, and by under 0.6 eV if at all, starting from a structure from that study. It isn't known whether the defect can turn negative.", "Counting from the valence-band top, the study from r²SCAN's energies, in the same gap, has (+1/0) at 7.77 eV. That study's energy at a charge of 0 isn't plain r²SCAN's, whose self-interaction tends to spread a carrier. The trapped electron's energy is taken from its orbital, as calculated in the same structure without that carrier. Not all of that study's levels are settled.", "At a charge of +1, it has 6 O at 2.03 Å and 2 Al at 2.22 Å.", "The defect's own relaxation in HSE06 gained 0.00 eV at +1. With self-interaction taken out, the study in r²SCAN traps an electron 0.33 eV from the conduction-band bottom, at a charge of 0. Methods can differ by half an eV or more on such a carrier, even on one structure.", "These further numbers aren't settled. A state at a charge of 0 isn't counted, since a carrier is bound less than in r²SCAN with its self-interaction taken out. If it is counted, then by HSE06's own states, at +1 and 0, (+1/0) lies 0.47 eV inside the conduction band.", "No starting structure put a second electron into the first one's distortion, so a state with two may lie lower than any here, which would deepen its level or add one.", "HSE06 often makes so wide a gap too narrow, by a few tenths of an eV or, in the widest, by over 2 eV, so levels may lie further from one edge or both than is given, and one just inside the true gap may be missed.", "The functionals r²SCAN, HSE06 and DD-RSH-CAM agree that this defect can turn positive (a donor level), and that it is stable at a charge of +1 and 0. A level counts here however deep it is, and needn't dope the crystal. Further charges may be stable in each. No level has a value in two of them. These results aren't independent: each hybrid starts from r²SCAN's structures and spins and tries no other charge, and r²SCAN takes HSE06's band edges.", "Across a series of dopants between the atoms in this crystal, r²SCAN, HSE06 and DD-RSH-CAM agree on the trend of the levels that all three give as values. Among 8 dopants, 30 pairs of those levels have the same charges and lie at least 5% of the gap apart in some functional, and all three put 30 of these pairs in the same order. That leaves out any level that one of them doesn't settle, on which they may agree less. On whether a dopant can turn positive, negative, both or neither anywhere in the gap, they agree for 8 of the 8 whose stable charges all three give."]}, "run_times": {"this_property": ["Our DFT code, r²SCAN single point (10 atoms, 100 k-points): 6 s on 4 vCPUs (Intel Xeon).", "Our DFT code, HSE06 single point with band energies (10 atoms, 4×4×4 k-mesh, bands at 1 k-point): 9 s on 16 vCPUs (AMD EPYC).", "Our DFT code, r²SCAN single point with band energies (10 atoms, 6×6×6 k-mesh, bands at 4 k-points): 5 s on 4 vCPUs (Intel Xeon).", "Our DFT code, r²SCAN DFPT Γ-point phonons, permittivity and Born charges with their ground state (10 atoms, 100 k-points, further k-points of its own for the field's response): 9 s on 16 vCPUs (AMD EPYC).", "pydefect, finite-size charge corrections, 12 runs: 2 to 3 s each on 4 vCPUs (AMD EPYC), summing to 27 s.", "Its runs, timed or not, include those on the perfect crystal, and the semilocal search for the defect's structures."]}}